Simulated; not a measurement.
{"formula": "Ca4Zn3F14", "space_group": "P-62m", "property": "electric field gradients and quadrupole couplings", "method": {"name": "r²SCAN", "program": "dft", "known_error": "In our tests on 74 crystals, 83 quadrupole couplings of various elements lay typically 10% from the measured ones, and within 25% four times in five, though small ones can be far off."}, "notes": ["The gradients are for atoms at rest. Vzz is the tensor's principal value of largest size. A coupling is the size of eQVzz/h, for the isotope's tabulated quadrupole moment Q (Stone, IAEA, INDC(NDS)-0833, 2021). A site's number counts its element's sites in the structure's order.", "The remaining notes are on the crystal's structure and ground state.", "The gap of a halide in r²SCAN is typically 25 to 35% too narrow, by our tests."], "values": {"sites": {"Ca1": {"Vzz_1e21_V_per_m2": 2.93, "asymmetry": 0.0, "isotope": "43Ca", "quadrupole_coupling_size_MHz": 2.89, "highest_NQR_line_MHz": 0.62}, "Ca2": {"Vzz_1e21_V_per_m2": -1.24, "asymmetry": 0.0, "isotope": "43Ca", "quadrupole_coupling_size_MHz": 1.23, "highest_NQR_line_MHz": 0.263}, "Zn": {"Vzz_1e21_V_per_m2": 7.77, "asymmetry": 0.12, "Vzz_axis": "at right angles to c", "isotope": "67Zn", "quadrupole_coupling_size_MHz": 22.9, "highest_NQR_line_MHz": 6.86}, "F1": {"Vzz_1e21_V_per_m2": -7.16, "asymmetry": 0.0}, "F2": {"Vzz_1e21_V_per_m2": 2.19, "asymmetry": 0.22}, "F3": {"Vzz_1e21_V_per_m2": 2.44, "asymmetry": 0.16}, "F4": {"Vzz_1e21_V_per_m2": 5.38, "asymmetry": 0.12}}}, "structure": {"cell": {"a": 6.436, "c": 6.964}, "sites": [["Ca", "2c", "1/3", "2/3", 0], ["Ca", "2e", 0, 0, 0.2288], ["Zn", "3g", 0.4128, 0, 0.5], ["F", "2d", "1/3", "2/3", 0.5], ["F", "3f", 0.7365, 0, 0], ["F", "3g", 0.7671, 0, 0.5], ["F", "6i", 0.3862, 0, 0.2192]], "relaxed_in": "r²SCAN", "starting_structure": "a guess, made by putting other elements into another crystal's structure, and relaxing or resizing it with learned potentials"}, "ground_state": {"method": "r²SCAN", "program": "dft", "energy_above_hull_meV_per_atom": 46, "magnetic_order": "none"}, "notes_on_the_results": {"notes": ["Among the atoms of Zn, Vzz lies along 3 different directions."]}, "run_times": {"this_property": ["r²SCAN single point with electric field gradients (21 atoms, 6×6×6 k-mesh): 23 s on 4 vCPUs (AMD EPYC)."]}}